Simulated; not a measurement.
{"formula": "Cu2P7", "space_group": "C2/m", "property": "elastic stiffness", "method": {"name": "r²SCAN, from the stresses under strains of about 1% with the atoms relaxed, at 0 K", "program": "dft", "known_error": "In our tests of r²SCAN on semiconductors and insulators without moments, the bulk modulus was typically 6% from the measured one (167 crystals), and the shear modulus 4%, mostly too high (57)."}, "notes": ["The constants are the independent ones, in Voigt's notation, with x along a and y in the plane of a and b.", "The first three moduli are a polycrystal's, as Hill's means of Reuss's and Voigt's bounds, and they give the sound speeds and the Debye temperature. The hydrostatic bulk modulus is a single crystal's, in the limit of zero pressure. The minimum conductivity is Cahill's estimate of what vibrations alone would carry in the same solid fully disordered, at high temperature, and isn't the crystal's.", "An elastically stable crystal can still have unstable vibrations."], "structure": {"cell": {"a": 12.646, "b": 7.243, "c": 14.646, "beta": 107.51}, "sites": [["Cu", "4i", 0.0337, 0, 0.3557], ["Cu", "4i", 0.1562, 0, 0.9669], ["Cu", "4i", 0.2813, 0, 0.5732], ["Cu", "4i", 0.3809, 0, 0.2061], ["P", "4i", 0.1042, 0, 0.796], ["P", "4i", 0.2233, 0, 0.4074], ["P", "4i", 0.3462, 0, 0.0442], ["P", "4i", 0.472, 0, 0.6445], ["P", "8j", 0.0192, 0.2538, 0.5781], ["P", "8j", 0.0924, 0.2646, 0.0181], ["P", "8j", 0.1195, 0.3425, 0.1692], ["P", "8j", 0.2017, 0.2422, 0.6225], ["P", "8j", 0.2053, 0.2346, 0.7758]], "relaxed_in": "r²SCAN", "starting_structure": "a calculated one from the Materials Project"}, "values": {"bulk_modulus_GPa": 78.1, "shear_modulus_GPa": 57.8, "young_modulus_GPa": 139, "poisson_ratio": 0.2, "elastically_stable": true, "elastic_constants_GPa": {"C11": 150, "C12": 40.4, "C13": 41.6, "C22": 175, "C23": 22.4, "C33": 176, "C44": 48.1, "C55": 60.7, "C66": 57.8, "C15": 18.6, "C25": -11.7, "C35": 20.0, "C46": -8.1}, "density_g_per_cm3": 3.57, "hydrostatic_bulk_modulus_GPa": 77.4, "bulk_modulus_bounds_GPa": [77.4, 78.9], "shear_modulus_bounds_GPa": [55.9, 59.8], "universal_anisotropy_index": 0.36, "bulk_over_shear_modulus": 1.35, "young_moduli_along_x_y_z_GPa": [128, 158, 159], "linear_compressibilities_along_x_y_z_per_TPa": [4.67, 3.95, 4.31], "longitudinal_sound_speed_km_per_s": 6.59, "transverse_sound_speed_km_per_s": 4.02, "mean_sound_speed_km_per_s": 4.44, "debye_temperature_K": 507, "minimum_lattice_thermal_conductivity_W_per_m_K": 1.2}, "ground_state": {"method": "r²SCAN", "program": "dft", "energy_above_hull_meV_per_atom": 0, "magnetic_order": "none"}, "notes_on_the_results": {"notes": ["The remaining notes are on the crystal's structure and ground state.", "At its size, the gap in r²SCAN is typically 20 to 40% too narrow, by our tests, and can be under half the real one."]}, "run_times": {"this_property": ["r²SCAN relaxation in a fixed cell for the elastic constants, 9 runs (36 atoms, 100 k-points): from 41 s (2 steps) to 2.5 min (6 steps) on 16 vCPUs (AMD EPYC), summing to 14 min."]}}